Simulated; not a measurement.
{"formula": "BaAgSn", "space_group": "P6_3/mmc", "property": "Bader charges", "method": {"name": "r²SCAN, with Bader's analysis of the density", "program": "our DFT code", "known_error": "In our tests on over 100 crystals, our DFT code's and VASP's mean charges of an element differed by 0.01 e in the median, and by about 0.3 e at most, in perchlorates, where our DFT code's match a calculation with all the electrons."}, "notes": ["A Bader charge is not an oxidation state: in a salt it's usually smaller, and in an alloy it also counts how the atoms share the space.", "Our own script averages the atoms' charges, and gives any maximum of the density on a bond between two like atoms of a non-metal or metalloid to those atoms.", "Electrons between the atoms, as in an electride, count as an atom's unless the density has a maximum there.", "The values leave out spin–orbit coupling."], "caution": "The crystal's structure or ground state is in some doubt; see the notes after the results.", "structure": {"cell": {"a": 4.784, "c": 9.961}, "sites": [["Ba", "2a", 0, 0, 0], ["Ag", "2c", "1/3", "2/3", 0.25], ["Sn", "2d", "1/3", "2/3", 0.75]], "relaxed_in": "r²SCAN", "starting_structure": "a calculated one, made by putting other elements into a structure from the Materials Project or the Crystallography Open Database and relaxing it with the learned potential PET-OMat"}, "values": {"mean_charges_e": {"Ba": 1.3, "Ag": -0.6, "Sn": -0.7}, "mean_basin_volumes_Å3": {"Ba": 30.2, "Ag": 29.8, "Sn": 38.6}}, "ground_state": {"method": "r²SCAN", "program": "our DFT code", "energy_above_hull_meV_per_atom": 56, "magnetic_order": "ferromagnetic", "kind_of_order_is_decided_in_this_method": false}, "notes_on_the_results": {"notes": ["The remaining notes are on the crystal's structure and ground state.", "The crystal lies 56 meV per atom above another structure of this formula, one from OQMD in space group Imm2.", "DFT often gives a metal weak moments that the real one lacks, so this one's may not be real."]}, "run_times": {"this_property": ["Our DFT code, r²SCAN single point with Bader charges (6 atoms, 605 k-points, spin-polarised): 2.1 min on 4 vCPUs (Intel Xeon)."]}}